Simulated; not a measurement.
{"formula": "K3PtH5", "space_group": "P4/mbm", "property": "band gap", "method": {"name": "HSE06, without phonons or spin–orbit coupling, but for the values that name the coupling", "program": "dft", "known_error": "In our tests on nine compounds of Pd, Pt or Ir without moments, none an oxide, fluoride or chloride, HSE06 missed the measured gap by 0.3 eV on average, either way."}, "notes": ["HSE06's band edges were sought on its k-mesh, at points where the ground state's bands lie at or near their edges, and where its own levels pointed to a narrower gap. So a place that symmetry doesn't fix is usually taken from those bands, and is only rough.", "The change that spin–orbit coupling makes to the gap is from HSE06 made self-consistent with it.", "Coordinates of k are in the reciprocal axes of the conventional cell."], "values": {"band_gap_eV": 4.16, "gap_type": "indirect", "valence_top_at": "Z", "conduction_bottom_at": "near k = (0.29, 0.29, 0)", "least_direct_gap_eV": 4.53, "least_direct_gap_at": "near k = (0.25, 0.25, 0)", "band_gap_with_spin_orbit_eV": 4.14, "least_direct_gap_with_spin_orbit_eV": 4.43}, "structure": {"cell": {"a": 7.356, "c": 5.719}, "sites": [["K", "2a", 0, 0, 0], ["K", "4h", 0.1833, 0.6833, 0.5], ["Pt", "2d", 0, 0.5, 0], ["H", "2b", 0, 0, 0.5], ["H", "8k", 0.3869, 0.8869, 0.2011]], "relaxed_in": "r²SCAN", "starting_structure": "a calculated one from the Materials Project"}, "ground_state": {"method": "r²SCAN", "program": "dft", "energy_above_hull_meV_per_atom": 4, "band_gap_eV": 3.47, "band_gap_with_spin_orbit_eV": 3.44, "magnetic_order": "none"}, "run_times": {"this_property": ["HSE06 single point with band energies, 2 runs (18 atoms): 14 s (16 k-points, bands at 4 k-points) and 14 s (3×3×3 k-mesh, bands at 3 k-points) on 16 vCPUs (AMD EPYC).", "HSE06+SOC single point with band energies (18 atoms, 3×3×3 k-mesh, bands at 3 k-points): 1.8 min on 16 vCPUs (AMD EPYC).", "Together these used 36 vCPU-minutes."]}}